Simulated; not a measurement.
{"formula": "Ca4AuSn8", "space_group": "Pmm2", "property": "Mössbauer parameters", "of": {"nucleus": "197Au"}, "method": {"name": "r²SCAN", "program": "dft", "known_error": "Those of linear gold(I) were 11 to 38% too small, and those of square-planar gold(III) up to 1.9 mm/s off, most of all where the measured one is near zero."}, "notes": ["Spin–orbit coupling is left out, which can move the gradients at and beside Au and Sn. In our tests it moved some heavy elements' by next to nothing, and Bi's in Bi₂Se₃ by over half.", "The line was fitted to shifts from −1.47 to +2.45 mm/s, so one outside that range may be further off.", "The remaining notes are on the crystal's structure and ground state.", "r²SCAN puts grey tin, the reference for Sn, about 0.1 eV per atom too far below white tin, the metal (against the real difference in Mehl et al., arXiv:2010.07168). So a metal's formation energy can be about 0.1 eV too high for each Sn atom, as our fit to measured intermetallics also finds, with a wide scatter. That changes its energy above the hull only where elemental Sn is a competing phase."], "structure": {"cell": {"a": 4.437, "b": 4.564, "c": 17.742}, "sites": [["Ca", "1a", 0, 0, 0], ["Ca", "1b", 0, 0.5, 0.4781], ["Ca", "1c", 0.5, 0, 0.1926], ["Ca", "1d", 0.5, 0.5, 0.6916], ["Au", "1a", 0, 0, 0.7575], ["Sn", "1a", 0, 0, 0.3332], ["Sn", "1a", 0, 0, 0.6082], ["Sn", "1b", 0, 0.5, 0.1578], ["Sn", "1b", 0, 0.5, 0.8551], ["Sn", "1c", 0.5, 0, 0.5005], ["Sn", "1c", 0.5, 0, 0.8569], ["Sn", "1d", 0.5, 0.5, 0.0506], ["Sn", "1d", 0.5, 0.5, 0.3389]], "relaxed_in": "r²SCAN", "starting_structure": "a calculated one from the Alexandria database"}, "values": {"sites": {"Au": {"isomer_shift_mm_per_s": null, "quadrupole_splitting_mm_per_s": -0.36, "Vzz_1e21_V_per_m2": -3.34, "asymmetry": 0.26, "Vzz_axis": "along c (towards a neighbouring Sn)"}}}, "ground_state": {"method": "r²SCAN", "program": "dft", "energy_above_hull_meV_per_atom": 117, "magnetic_order": "none"}, "notes_on_the_results": {"notes": ["The parameters are for atoms at rest. Velocities are for the γ ray of 77.3 keV. The splitting has the sign of eQVzz, for the ground level's tabulated quadrupole moment Q of +547 mb (Stone, IAEA, INDC(NDS)-0833, 2021).", "At Au the isomer shift comes out as +3.29 mm/s.", "At Au, a coarser mesh of k-points changes the quadrupole splitting by 0.07 mm/s.", "By Löwdin's projections in the DFT code, Au's d orbitals hold 9.64 electrons, and dxy + dx²−y² − (dxz + dyz)/2 − dz² is 0.00, with z along the axis of Vzz. These counts move charge from anions to cations, so they compare only between sites with like neighbours, and to about 0.03 electron. A positive imbalance makes Vzz more positive, but uneven p orbitals, which aren't counted, often outweigh it.", "The isomer shift is against a source in Pt, from the density at the nucleus by a straight line that is fitted to the measured shifts of 12 sites. It misses those by nearly a fifth of their range, so the shift isn't given as a value."]}, "run_times": {"this_property": ["r²SCAN single point with electric field gradients (13 atoms, 504 k-points): 3.4 min on 4 vCPUs (Intel Xeon).", "r²SCAN single point with electric field gradients on a coarser k-mesh as a check (13 atoms, 256 k-points): 2.4 min on 4 vCPUs (Intel Xeon).", "r²SCAN single point (13 atoms, 256 k-points): 25 s on 16 vCPUs (AMD EPYC).", "Together these used 30 vCPU-minutes."]}}